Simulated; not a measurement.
{"formula": "Fe4ZnAl", "space_group": "Cmcm", "property": "electric field gradients and quadrupole couplings", "method": {"name": "r²SCAN", "program": "dft", "known_error": "In our tests on 74 crystals, none a known magnet or with a U, 83 quadrupole couplings lay typically 10% from the measured ones, but small ones can be far off, and in four salts with nearly degenerate d orbitals Fe's Mössbauer splittings were mostly 1.6 to 3 times too large."}, "notes": ["The gradients are for atoms at rest. Vzz is the tensor's principal value of largest size. A coupling is the size of eQVzz/h, for the isotope's tabulated quadrupole moment Q (Stone, IAEA, INDC(NDS)-0833, 2021). A site's number counts its element's sites in the structure's order.", "The gradients are those of the magnetic state, whose order, uneven filling of the orbitals or slight distortion can give a site a gradient or an asymmetry that the structure's symmetry forbids. Where it makes a site's atoms differ, the largest is given. An NQR line leaves out the hyperfine field of that order, which would split it.", "The remaining notes are on the crystal's structure and ground state.", "r²SCAN puts the magnetic metals Cr, Fe and Co too low in energy beside many of their compounds, so one that has been made can seem unstable, most of all where that element is among its competing phases.", "r²SCAN can give a metal moments that are too large, or that the real one lacks, and can choose the wrong order."], "caution": "Some of these results are doubtful; see the notes after them.", "values": {"sites": {"Fe1": {"Vzz_1e21_V_per_m2": -2.87, "asymmetry": 0.29}, "Fe2": {"Vzz_1e21_V_per_m2": 6.21, "asymmetry": 0.45}, "Fe3": {"Vzz_1e21_V_per_m2": -2.9, "asymmetry": 0.83}, "Zn": {"Vzz_1e21_V_per_m2": 4.26, "asymmetry": 0.65, "isotope": "67Zn", "quadrupole_coupling_size_MHz": 12.6, "highest_NQR_line_MHz": 3.52}, "Al": {"Vzz_1e21_V_per_m2": -1.05, "asymmetry": 0.52, "Vzz_axis": "along a", "isotope": "27Al", "quadrupole_coupling_size_MHz": 3.7, "highest_NQR_line_MHz": 1.06}}}, "structure": {"cell": {"a": 4.109, "b": 12.249, "c": 5.879}, "sites": [["Fe", "4c", 0, 0.174, 0.25], ["Fe", "4c", 0, 0.5014, 0.25], ["Fe", "8f", 0, 0.3397, -0.0001], ["Zn", "4a", 0, 0, 0], ["Al", "4c", 0, 0.825, 0.25]], "relaxed_in": "r²SCAN", "starting_structure": "a calculated one from the Alexandria database"}, "ground_state": {"method": "r²SCAN", "program": "dft", "energy_above_hull_meV_per_atom": 36, "magnetic_order": "ferromagnetic"}, "notes_on_the_results": {"notes": ["By Löwdin's projections, Al's p orbital along the axis of Vzz holds 1.02 electrons, and the two across it 1.00 each on average. These counts move charge from anions to cations, so they compare only between sites with like neighbours, and to about 0.03 electron. In our tests an imbalance of under 0.2 electron followed the gradient poorly.", "At Fe1, Fe2, Fe3 and Zn, a coarser mesh of k-points may change the gradient by up to a quarter, or by 0.04 × 10²¹ V/m² where it is small.", "Where the asymmetry is near 1, Vzz's sign and axis say little."]}, "run_times": {"this_property": ["r²SCAN single point with electric field gradients, 2 runs (12 atoms, spin-polarised): 43 s (576 k-points) and 74 s (1,280 k-points) on 16 vCPUs (AMD EPYC).", "r²SCAN single point (12 atoms, 576 k-points, spin-polarised): 53 s on 16 vCPUs (AMD EPYC).", "Together these used 45 vCPU-minutes."]}}